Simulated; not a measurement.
{"formula": "LaV(PO4)2", "space_group": "C2", "property": "electric field gradients and quadrupole couplings", "method": {"name": "r²SCAN+U (U = 1 eV on V)", "program": "dft", "known_error": "In our tests on 74 crystals, none a known magnet or with a U, 83 quadrupole couplings lay typically 10% from the measured ones, but small ones can be far off, and in four salts with nearly degenerate d orbitals Fe's Mössbauer splittings were mostly 1.6 to 3 times too large."}, "notes": ["The gradients are for atoms at rest. Vzz is the tensor's principal value of largest size. A coupling is the size of eQVzz/h, for the isotope's tabulated quadrupole moment Q (Stone, IAEA, INDC(NDS)-0833, 2021). A site's number counts its element's sites in the structure's order.", "The gradients are those of the magnetic state, whose order, uneven filling of the orbitals or slight distortion can give a site a gradient or an asymmetry that the structure's symmetry forbids. Where it makes a site's atoms differ, the largest is given. An NQR line leaves out the hyperfine field of that order, which would split it.", "The remaining notes are on the crystal's structure and ground state.", "In our tests on oxides, the gap in r²SCAN with a U missed measured ones by 0.5 eV on average, and was about as often too wide as too narrow.", "r²SCAN+U can choose the wrong magnetic order, or give one to a crystal that really has none."], "caution": "The crystal's structure or ground state is in some doubt; see the notes after the results.", "structure": {"cell": {"a": 7.942, "b": 5.236, "c": 7.281, "beta": 93.92}, "sites": [["La", "2a", 0, 0, 0], ["V", "2b", 0, 0.9639, 0.5], ["P", "4c", 0.1313, 0.4598, 0.2787], ["O", "4c", 0.0088, 0.2313, 0.2969], ["O", "4c", 0.0345, 0.7161, 0.2805], ["O", "4c", 0.1997, 0.4249, 0.087], ["O", "4c", 0.2385, 0.9528, 0.5599]], "relaxed_in": "r²SCAN+U (U = 1 eV on V)", "starting_structure": "a calculated one from the Alexandria database"}, "values": {"sites": {"La": {"Vzz_1e21_V_per_m2": -18.3, "asymmetry": 0.12, "isotope": "139La", "quadrupole_coupling_size_MHz": 91.1, "highest_NQR_line_MHz": 19.5}, "V": {"Vzz_1e21_V_per_m2": 7.85, "asymmetry": 0.46, "Vzz_axis": "along b", "isotope": "51V", "quadrupole_coupling_size_MHz": 9.87, "highest_NQR_line_MHz": 2.07}, "P": {"Vzz_1e21_V_per_m2": -1.2, "asymmetry": 0.78}, "O1": {"Vzz_1e21_V_per_m2": 8.5, "asymmetry": 0.37, "isotope": "17O", "quadrupole_coupling_size_MHz": 5.26, "highest_NQR_line_MHz": 1.54}, "O2": {"Vzz_1e21_V_per_m2": 8.67, "asymmetry": 0.42, "isotope": "17O", "quadrupole_coupling_size_MHz": 5.37, "highest_NQR_line_MHz": 1.56}, "O3": {"Vzz_1e21_V_per_m2": 7.67, "asymmetry": 0.33, "isotope": "17O", "quadrupole_coupling_size_MHz": 4.75, "highest_NQR_line_MHz": 1.39}, "O4": {"Vzz_1e21_V_per_m2": 9.15, "asymmetry": 0.11, "isotope": "17O", "quadrupole_coupling_size_MHz": 5.66, "highest_NQR_line_MHz": 1.69}}}, "ground_state": {"method": "r²SCAN+U", "program": "dft", "energy_above_hull_meV_per_atom": 22, "magnetic_order": "antiferromagnetic"}, "notes_on_the_results": {"notes": ["By Löwdin's projections, V's d orbitals hold 3.17 electrons, and dxy + dx²−y² − (dxz + dyz)/2 − dz² is +0.25, with z along the axis of Vzz. These counts move charge from anions to cations, so they compare only between sites with like neighbours, and to about 0.03 electron. A positive imbalance makes Vzz more positive, but uneven p orbitals, which aren't counted, often outweigh it.", "The remaining notes are on the crystal's structure and ground state.", "The electrons with a U may settle in several states, and this is the lowest that a search found in this cell."]}, "run_times": {"this_property": ["r²SCAN+U single point with electric field gradients (24 atoms, 144 k-points, spin-polarised): 82 s on 16 vCPUs (AMD EPYC).", "r²SCAN+U single point (24 atoms, 144 k-points, spin-polarised): 1.9 min on 16 vCPUs (AMD EPYC).", "Together these used 52 vCPU-minutes."]}}